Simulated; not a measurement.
{"formula": "Na2Mg3Cl8", "space_group": "R-3m", "property": "band gap", "method": {"name": "HSE06, without phonons or spin–orbit coupling, but for the values that name the coupling", "program": "dft"}, "notes": ["Coordinates of k are in the reciprocal axes of the conventional cell."], "structure": {"cell": {"a": 7.353, "c": 19.523}, "sites": [["Na", "6c", 0, 0, 0.3417], ["Mg", "9d", 0.5, 0, 0.5], ["Cl", "6c", 0, 0, 0.0963], ["Cl", "18h", 0.1585, 0.8415, 0.2388]], "relaxed_in": "r²SCAN", "starting_structure": "a calculated one, made by putting other elements into a structure from the Materials Project or the Crystallography Open Database and relaxing it with the learned potential PET-OMat"}, "values": {"band_gap_eV": 6.58, "gap_type": "indirect", "valence_top_at": "zone-boundary point k = (0, 0.5, 1)", "conduction_bottom_at": "Γ", "least_direct_gap_eV": 6.64, "least_direct_gap_at": "Γ", "band_gap_with_spin_orbit_eV": 6.57}, "ground_state": {"method": "r²SCAN", "program": "dft", "energy_above_hull_meV_per_atom": 1, "band_gap_eV": 5.96, "magnetic_order": "none"}, "notes_on_the_results": {"notes": ["The gap with spin–orbit coupling is HSE06's, less the 0.01 eV that the coupling takes from the gap in r²SCAN on this structure."], "on_the_method": {"known_error": "In our tests on 19 halides to which it gave over 6 eV, HSE06 was 2 eV narrower than the measured gap on average."}}, "run_times": {"this_property": ["HSE06 single point with band energies (13 atoms, 16 k-points, bands at 2 k-points): 17 s on 16 vCPUs (Intel Xeon).", "r²SCAN+SOC single point with band energies (13 atoms, 3×3×3 k-mesh, with a search for the band edges over many further k-points): 8 s on 16 vCPUs (Intel Xeon).", "Together these used 6.7 vCPU-minutes.", "Of these, the runs added for a study of the band edges with spin–orbit coupling (methods run: r²SCAN+SOC) used 2.1 vCPU-minutes.", "A calculation may also rest on runs that weren't added for it."]}}